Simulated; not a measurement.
{"formula": "Sr2IrCuGa4", "space_group": "Amm2", "property": "relaxed structure and formation energy", "method": {"name": "r²SCAN", "program": "dft", "known_error": "On alloys and other crystals with few anions or none in our tests, it missed measured formation enthalpies by 0.05 eV per atom and volumes by 1.5% on average. Its competing phases and elements may have used any of our builds. Put on one zero, their energies agreed within 0.13 meV per atom in nine of ten, but about one magnetic run in fifty ended in another state."}, "notes": ["A learned potential took the relaxation's first steps, and DFT finished it. No distortion of lower symmetry was looked for, except any that an order of spins or orbitals brings, so the crystal may be unstable against one.", "The values with spin–orbit coupling rest on a further run, with no atom moved. All the others leave it out.", "The hull is built from a list of measured and predicted phases of these elements, in the same method. Most of those were relaxed by a learned potential and then loosely by DFT, which in a few left the potential's cell as it was.", "In our tests the cohesive energies of 22 transition metals missed by 0.4 eV per atom on average, and a compound carries its elements' errors in proportion.", "The states at the Fermi level are averaged over about 0.1 eV.", "A label such as Sr1 counts that element's sites, in the structure's order.", "The formation energy is relative to fcc Sr (ferromagnetic in r²SCAN, unlike the real metal; the moments lower that metal by about 8 meV per Sr atom), fcc Ir, fcc Cu and α-Ga.", "Our list of phases has no other structure of this formula, so none was compared."], "structure": {"cell": {"a": 7.193, "b": 4.124, "c": 11.355}, "sites": [["Sr", "2a", 0, 0, 0], ["Sr", "2b", 0.5, 0, 0.1043], ["Ir", "2a", 0, 0, 0.2721], ["Cu", "2b", 0.5, 0, 0.8308], ["Ga", "4c", 0.1947, 0, 0.7266], ["Ga", "4c", 0.313, 0, 0.3825]], "relaxed_in": "r²SCAN", "before_relaxation": {"source": "a calculated one from the Open Quantum Materials Database", "space_group": "Amm2", "cell": {"a": 7.282, "b": 4.168, "c": 11.349}, "sites": [["Sr", "2a", 0, 0, 0], ["Sr", "2b", 0.5, 0, 0.1035], ["Ir", "2a", 0, 0, 0.2738], ["Cu", "2b", 0.5, 0, 0.828], ["Ga", "4c", 0.1923, 0, 0.7247], ["Ga", "4c", 0.3111, 0, 0.3841]]}}, "values": {"formation_energy_eV_per_atom": -0.507, "energy_above_hull_meV_per_atom": 42, "cohesive_energy_eV_per_atom": 3.75, "band_gap_eV": 0.0, "states_at_fermi_level_per_eV_per_atom": 0.45, "unenhanced_sommerfeld_coefficient_mJ_per_K2_per_mol_of_atoms": 1.07, "density_g_per_cm3": 7.0, "volume_Å3_per_atom": 21.05, "magnetic_order": "none", "formation_energy_with_spin_orbit_eV_per_atom": -0.502, "band_gap_with_spin_orbit_eV": 0.0, "states_at_fermi_level_with_spin_orbit_per_eV_per_atom": 0.47, "dimensions_of_bonding": 3, "is_polar": true, "nearest_neighbours_Å": {"Cu–Ga": 2.49, "Ir–Ga": 2.55, "Sr–Ir": 3.09, "Sr–Cu": 3.11}, "neighbours": {"Sr1": "3 Ir (1 at 3.09 and 2 at 3.31 Å), 10 Ga (4 at 3.33, 2 at 3.41 and 4 at 3.58 Å) and 2 Sr at 3.79 Å", "Sr2": "3 Cu (1 at 3.11 and 2 at 3.30 Å), 10 Ga (4 at 3.32, 2 at 3.43 and 4 at 3.52 Å) and 2 Sr at 3.79 Å", "Ir": "6 Ga (4 at 2.55 and 2 at 2.58 Å) and 3 Sr (1 at 3.09 and 2 at 3.31 Å)", "Cu": "6 Ga (2 at 2.49 and 4 at 2.53 Å) and 3 Sr (1 at 3.11 and 2 at 3.30 Å)", "Ga1": "1 Cu at 2.49 Å, 2 Ir at 2.55 Å, 3 Ga (1 at 2.80 and 2 at 2.85 Å) and 5 Sr (2 at 3.32, 1 at 3.41 and 2 at 3.58 Å)", "Ga2": "2 Cu at 2.53 Å, 1 Ir at 2.58 Å, 3 Ga (1 at 2.69 and 2 at 2.85 Å) and 5 Sr (2 at 3.33, 1 at 3.43 and 2 at 3.52 Å)"}, "lowest_mixture_of_other_formulas": [{"formula": "SrGa2", "space_group": "P6/mmm", "share_of_atoms": 0.562, "formation_energy_eV_per_atom": -0.602, "structure_is_from": "the Materials Project"}, {"formula": "SrIr2Ga2", "space_group": "Fddd", "share_of_atoms": 0.312, "formation_energy_eV_per_atom": -0.674, "structure_is_by_analogy": true}, {"formula": "Cu", "share_of_atoms": 0.125}], "energy_above_that_mixture_meV_per_atom": 42}, "notes_on_the_results": {"notes": ["No lower state came from starting with parallel or opposed spins."]}, "run_times": {"relaxation_and_ground_state": ["The learned potential PET-MAD, first guess at the structure, which DFT may not use (8 atoms): 17 s on 4 vCPUs (AMD EPYC).", "r²SCAN single point, 9 runs (8 atoms): from 12 s (48 k-points, spin-polarised) to 23 s (225 k-points, spin-polarised, light settings) on 4 vCPUs (AMD EPYC), summing to 2.5 min.", "r²SCAN single point, 4 runs (16 atoms, spin-polarised, light settings): from 18 s (108 k-points) to 29 s (150 k-points) on 16 vCPUs (AMD EPYC), summing to 92 s.", "r²SCAN relaxation (8 atoms, 240 k-points, 5 steps): 11 s on 16 vCPUs (AMD EPYC).", "r²SCAN single point with band energies (8 atoms, 300 k-points, bands at 244 k-points): 19 s on 16 vCPUs (AMD EPYC).", "r²SCAN single point with density of states (8 atoms, 108 k-points, 864-point k-mesh for the density of states): 37 s on 4 vCPUs (AMD EPYC).", "r²SCAN+SOC single point with density of states (8 atoms, 108 k-points, 864-point k-mesh for the density of states): 32 s on 16 vCPUs (AMD EPYC).", "Together these used 55 vCPU-minutes."]}}